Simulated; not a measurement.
{"film": "amorphous In–Ga–Zn oxide (In:Ga:Zn = 1:3:6)", "defect": "one added H", "method": "Plane-wave PAW DFT in VASP 6.6.1, with the potentials In_d, Ga_d_GW, Zn, O and H, at 450 eV, in a periodic amorphous cell of about 72 metal atoms, made self-consistent at the one k-point (¼, ¼, ¼). Each run begins with a rough one in PBEsol, which in a charged cell gives a BRMIX warning, as it starts from neutral atoms. Every run is a single point at a structure that r²SCAN relaxed in our DFT code, in a cell that a learned potential had quenched. A defect's structure is a minimum from a search about one site. It needn't be the lowest there, nor its charge the stable one. The cell has one defect for about 100 O, and a uniform background cancels any charge. Its O are matched to the perfect film's by the least movement, which also names any vacant site, and a distance from the defect is from the nearest of that site and its H. r²SCAN and LAK are meta-GGAs, and HSE06 is a screened hybrid. A shift is a core electron's binding energy, as XPS sees it, less its element's mean in the perfect cell. An initial-state shift has no hole, and is that of the depth of r²SCAN's 1s level, for the metals too. A shift with the hole comes from the cost in total energy of taking an electron from one atom's O 1s, In 3d, Ga 2p or Zn 2p shell and out of the cell, while the valence electrons relax, without spin, and the atoms and the other core electrons are held. That cost less the 1s level's depth is set against its mean over eight O, or two atoms of that metal, drawn at random from the perfect cell, and the difference is added to the initial-state shift. A defect's cell is aligned with the perfect one on the levels of the half of the atoms that lie furthest from the defect. The atoms described are any hydroxyl's O, the nearest metal to any H on metal and, where electrons are trapped, the nearby metal or pair of metals whose spheres gain most s electrons in r²SCAN. Beside an H, those must also match the metals that hold the electrons in our DFT code. If that leaves no O or no metal, the most changed one is added, which is that within 4 Å whose 1s level the defect moves most, up or down. In, Ga and Zn count as bonded to O within 2.65, 2.35 and 2.5 Å, and to H within 2.45, 2.2 and 2.25, and H to O within 1.3.", "film's_making": "The film is modelled by 8 cubic, periodic and stoichiometric cells of 154 atoms, with no surface and no hydrogen of their own. A learned potential cooled each from a melt, at 10 K/ps from 1,900 to 700 K, at no pressure. r²SCAN relaxed the cells to zero pressure, though a cube keeps a shear stress of about 1 GPa, and aged them: it put a vacancy (neutral, and +2) or a proton at each O, or a hydride beside each metal atom, relaxed, undid that and relaxed again, and kept any form that was over 0.04 eV lower with no O–O or metal–metal bond. A wider search can still find lower ones. A sputtered or ALD film isn't made so, and its structure may differ.", "known_errors": "An initial-state shift can have the wrong sign beside a defect: in our first 450 or so defects, r²SCAN's hole added 0.4 to 1.0 eV at a hydroxyl, and took 0.3 to 1.0 eV from a metal with trapped electrons, 0.2 ± 0.1 from a hydride's metal and 0.1 ± 0.2 from an O beside a vacancy. Beside a charged defect that was alone, with no free carriers, the shifts would be roughly 0.2 eV higher for each positive charge and lower for each negative one, which can be 100% of them, and that isn't added. The few drawn atoms leave the zero of the shifts with a hole unsure by about 0.04 eV, or 8% of a shift of 0.5 eV. In five defects' cells, a cutoff of 600 eV or four k-points moved r²SCAN's shifts by at most 0.01 eV, or 2% of their mean size. Between gases, such shifts were within about 5% of those of PySCF with all electrons, though each metal had only two or three gases. No larger cell was tried, and no second code has repeated a film.", "lab_check": "Against hydroxyls' measured O 1s shifts in eight crystalline hydroxides and oxyhydroxides, r²SCAN's were 14% (0.16 eV) off on average, mostly too small, which passes our bar of 25%. LAK's and HSE06's were 12% off. In amorphous InGaZnO₄, ZnGa₂O₄ and ZnAl₂O₄, seven separations of O 1s from a metal's line, less the same in that metal's own oxide, were 92% (0.23 eV) off in r²SCAN, which misses that bar, though the sources themselves scatter by 0.1 to 0.3 eV. The shifts of metal–metal bonds in GaSe and InSe had the right sign and were 33% too small, but are too few for a test. No shift at a vacancy or a hydride was checked.", "series": "XPS shifts: added H atoms in amorphous In–Ga–Zn oxide (In:Ga:Zn = 1:3:6)", "cell": {"name": "cell 3, site 112", "atoms_with_no_defect": "In7 Ga21 Zn42 O84", "side_Å": 12.53, "film's_density_g/cm³": 5.44}, "charge": "−1", "hydrogen_is": "a hydroxyl", "atoms_within_4_Å_of_the_defect_or_described_below,_by_their_numbers_in_this_cell,_xyz_in_Å": "H 154: 0.00 0.00 0.00; O 121: -0.77 0.39 0.46; O 79: 1.43 -0.26 -0.99; Zn 68: -2.32 -0.74 0.35; Zn 31: -0.12 0.80 2.37; Zn 33: 2.44 0.88 0.17; O 85: -0.76 0.43 -2.64; Zn 54: -0.75 -1.49 -2.24; O 102: 1.46 1.81 1.57; Zn 30: -1.92 1.71 -1.56; Ga 22: 0.97 1.12 -2.65; Zn 44: 0.61 2.98 0.13; O 112: -1.92 -2.34 -0.88; Ga 25: 2.08 -1.89 -1.48; O 114: 1.84 2.28 -1.38; Zn 66: -0.22 -1.46 3.08; O 123: -1.12 3.18 -0.60; O 86: -3.33 0.54 -0.72; O 109: 0.78 -2.61 -2.54; O 122: 2.20 -3.07 0.00; O 77: 1.60 -2.24 2.69", "about_this_form": ["In r²SCAN this form's highest filled level lies over the conduction edge or within 0.3 eV of it, so in a larger cell the band may take its electrons.", "Its H is bonded as at charge +1, and metals nearby trap the two further electrons. Except in Ga-rich films with no In, such forms nearly always lie over their site's form at +1 in HSE06, even with the Fermi level at the conduction edge."], "atoms": [{"line": "O 1s of atom 121", "is": "a hydroxyl's O", "neighbours_(and_how_many_O_each_metal_has)": "Zn at 1.92 Å (4 O), Zn at 2.05 Å (3 O); H at 0.982 Å", "from_the_defect_Å": 0.98, "in_the_perfect_film": "Zn at 1.83 Å (3 O), Zn at 1.84 Å (3 O), Zn at 1.89 Å (4 O)", "moved_from_there_Å": 1.13, "initial-state_shift_in_r²SCAN_eV": -0.36, "of_which_the_change_from_the_perfect_film_eV": 0.13, "shift_with_the_hole_eV": {"r²SCAN": -0.05, "LAK": 0.04, "HSE06": -0.16}}, {"line": "Zn 2p of atom 66", "is": "a metal with a share of the trapped electrons", "neighbours": "O at 2.02, 2.03 and 2.22 Å; nearest metal Zn at 2.36 Å", "from_the_defect_Å": 3.41, "in_the_perfect_film": "O at 1.84, 1.87 and 1.92 Å; nearest metal Zn at 2.88 Å", "moved_from_there_Å": 0.92, "s_electrons_gained_in_r²SCAN": 0.08, "initial-state_shift_in_r²SCAN_eV": 0.14, "of_which_the_change_from_the_perfect_film_eV": -0.14, "shift_with_the_hole_eV": {"r²SCAN": -0.68, "LAK": -0.72, "HSE06": -0.84}}], "other_atoms_within_4_Å": {"columns": "the atom (and its neighbours), its distance from the defect in Å, its initial-state shift in r²SCAN, and the change in that from the perfect film, in eV", "rows": ["O 79 (Ga2Zn) 1.76 -0.30 0.05", "Zn 68 (4 O) 2.47 -0.42 0.24", "Zn 31 (3 O) 2.50 -0.12 -0.38", "Zn 33 (4 O) 2.60 0.18 0.00", "O 85 (GaZn3) 2.78 0.02 0.01", "Zn 54 (4 O) 2.79 0.16 0.02", "O 102 (InZn3) 2.80 -0.28 -0.31", "Zn 30 (4 O) 3.00 -0.26 -0.19", "Ga 22 (5 O) 3.04 0.11 0.12", "Zn 44 (4 O) 3.05 -0.13 -0.26", "O 112 (GaZn3) 3.15 0.06 -0.04", "Ga 25 (4 O) 3.18 -0.34 -0.04", "O 114 (Ga2Zn2) 3.24 0.43 -0.03", "O 123 (GaZn2) 3.43 -0.17 -0.38", "O 86 (Zn4) 3.45 -0.49 -0.24", "O 109 (GaZn2) 3.73 -0.35 -0.03", "O 122 (Ga3) 3.78 0.50 -0.13", "O 77 (GaZn2) 3.85 -0.63 -0.55"]}, "initial-state_shifts_in_r²SCAN_of_the_cell's_83_O_other_than_a_hydroxyl's": {"mean_change_from_the_perfect_film_of_the_10_within_4_Å_eV": -0.16, "greatest_eV": {"here": 1.1, "at_the_same_sites_in_the_perfect_film": 1.12}, "number_over_+0.8_eV": {"here": 1, "at_the_same_sites_in_the_perfect_film": 1}}, "rough_addition_to_the_shifts_beside_the_defect_if_it_were_alone,_with_no_background_or_free_carriers,_as_a_point_charge_in_the_film's_calculated_static_permittivity_eV": -0.23, "mean_seconds_for_one_hole_on_16_vCPUs,_with_the_last_two_starting_from_r²SCAN's_orbitals": {"the start in PBEsol": 230, "r²SCAN": 292, "LAK": 364, "HSE06": 2264}, "run_times": ["r²SCAN ground state, with core levels and field gradients, in VASP, 2 runs (154 to 155 atoms): 355 to 495 s each on 16 vCPUs (AMD EPYC, Intel Xeon).", "single points with a core hole in r²SCAN, then LAK, then HSE06, in VASP, 2 runs (155 atoms): 3,067 to 3,236 s each on 16 vCPUs (AMD EPYC).", "LAK ground state, with core levels and field gradients, in VASP (155 atoms): 555 s on 16 vCPUs (AMD EPYC).", "HSE06 ground state, with core levels and field gradients, in VASP (155 atoms): 1,889 s on 16 vCPUs (AMD EPYC)."]}